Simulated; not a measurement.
{"title": "Next cycle's ligand exchange, on β-Si₃N₄(0001) with 6.0 NH₂ and 6.0 NH per nm²: first TaCl₅ binds at N–H and loses Cl as HCl; then NH₃ replaces the grafted group's Cl with NH₂, releasing HCl (four times); and in this step AlCl₃ monomer binds at the grafted group's N–H and loses Cl as HCl", "sort": "next cycle's ligand exchange", "process": "Steps of this sort occur in a precursor's half-cycle of atomic layer deposition. These molecules and this surface are one of many combinations that were calculated for comparison, and need not be a working process.", "equation": "Ta–N–H* + AlCl₃ → Ta–N–AlCl₂* + HCl", "notation": "A star marks what is bound to the surface. The atoms before a grafted atom count the surface's hydrogens that its ligands have taken, and it may be bonded to more. AlCl₃ arrives as a monomer. Such compounds can form dimers or chains, and the energies leave out what it takes to part those.", "surface": "β-Si₃N₄(0001) with 6.0 NH₂ and 6.0 NH per nm², carrying the product of N–H* + TaCl₅ → N–TaCl₄* + HCl, and then of N–TaCl₄* + NH₃ → N–TaCl₃(NH₂)* + HCl, and then of N–TaCl₃(NH₂)* + NH₃ → N–TaCl₂(NH₂)₂* + HCl, and then of N–TaCl₂(NH₂)₂* + NH₃ → N–TaCl(NH₂)₃* + HCl, and then of N–TaCl(NH₂)₃* + NH₃ → N–Ta(NH₂)₄* + HCl. Its Ta atom is bonded to one NH of the face's own", "molecules": ["TaCl₅, tantalum pentachloride", "NH₃, ammonia", "AlCl₃, aluminium trichloride", "HCl, hydrogen chloride"], "series": [{"series": "on β-Si₃N₄(0001) with 6.0 NH₂ and 6.0 NH per nm²: first TaCl₅ binds at N–H and loses Cl as HCl; then NH₃ replaces the grafted group's Cl with NH₂, releasing HCl (four times); and in this step MCl₃ binds at the grafted group's N–H and loses Cl as HCl", "what_changes": "the central atom M", "here": "Al (monomer)"}, {"series": "on β-Si₃N₄(0001) with 6.0 NH₂ and 6.0 NH per nm²: first TaCl₅ binds at N–H and loses Cl as HCl; then NH₃ replaces the grafted group's Cl with NH₂, releasing HCl (four times); and in this step AlL₃ binds at the grafted group's N–H and loses L as HL", "what_changes": "the ligand L", "here": "Cl (monomer)"}, {"series": "on β-Si₃N₄(0001) with 6.0 NH₂ and 6.0 NH per nm², at a grafted M–NH₂: AlCl₃ monomer binds at N–H and loses Cl as HCl", "what_changes": "the hydroxide or amide that is grafted beneath", "here": "Ta(NH₂)₄"}], "method": {"slab": "The slab was cut from the bulk crystal, with five atomic planes. Its lowest layers are held at the bulk's places, and their cut bonds are capped with H. Its top was annealed with the learned potential PET-MAD-S 1.6, and r²SCAN+rVV10 then chose among several forms. The cell has r²SCAN+rVV10's own lattice constants. The crystal's own narrow channels run straight through the slab, to its held back. For this record DFT relaxed all but the 60 held atoms of the slab's 171 (TaSi₄₅N₇₃H₅₂), in a periodic cell of 13.16 by 13.16 Å at 120° (1.50 nm²) that is 27.5 Å high. Any DFT that went into making the slab beforehand, as for its lattice constants, was done in our DFT code, another plane-wave PAW code.", "dft": "Plane-wave PAW DFT in VASP 6.6.1, with a cutoff of 500 eV, the Γ point alone, Gaussian smearing of 0.01 eV and a dipole correction. Each gas is one molecule in a box, at the same cutoff. The PAW datasets are VASP's Al, Cl_h, H_GW, N_GW_new, Si and Ta_sv_GW, whose projectors are applied in real space on slabs. Structures were converged on r²SCAN+rVV10's own forces, to 0.03 eV/Å unless a doubt says otherwise, by our optimiser, in which a learned potential only chooses the next point. Each energy is then a single point from a fresh start, with its total moment held at a whole number. Where a closed shell on a slab had orbitals that polarise easily, or a narrow gap, a start with opposed moments was tried too, and a triplet if that won, if the gap was narrow or, in r²SCAN+rVV10, if one atom had filled and empty levels close together. A molecule with a small gap was tried at other total moments. Other methods began from r²SCAN+rVV10's moments, and on a slab kept an open shell's total. The lowest state is given, and that search can miss a lower one. The values in HSE06-D3(BJ), rev-vdW-DF2 and RPBE are such single points on r²SCAN+rVV10's structures, and not those methods' own minima or saddles. RPBE has no dispersion term, so can put a state that dispersion binds, as it does a large adsorbed molecule, far too high. Short launches in RPBE start each run, seed its spins, and print the charges of r²SCAN+rVV10's orbitals, which they then hold still. Their energies and forces, of which VASP can warn, aren't used.", "search": "Paths were searched with the potential PET-MAD (PET-MAD-S 1.6, learned from r²SCAN without spin), with D3(BJ) added. From 24 choices of reacting atoms it relaxed 237 poses with the bonds half made, tried to climb from 34 of them to saddles, and drove the bonds from 20 other starts, and found 24 paths, repeats included. The choices were of these sorts: at an NH₂ bonded to one Ta, with that group's own hydrogen; at an NH₂ bonded to one Ta, with the proton brought to an NH₂ bonded to one Ta; at an NH₂ bonded to one Ta, with the proton brought to an NH bonded to one Si and one Ta. A second learned potential made 171 further searches for saddles and relaxed 200 poses of the adsorbed gas. The path that is given began as the second potential's proposal. 8 of the lowest paths were then tried in DFT. The record gives one that runs downhill from the gas if there is one, and otherwise the lowest, preferring those without side reactions. Each saddle has a negative curvature in DFT, and was followed down on both sides. A lower path, or another reaction altogether, may exist. Any barrier between the gas and the path's start wasn't searched for in DFT.", "clusters": "A value “on a cluster” is the slab's in HSE06-D3(BJ), plus the named method's less HSE06-D3(BJ)'s on H12AlCl3N5SiTa, which is cut from each structure around the reacting atoms, with H on its 3 cut bonds. A gas is its own cluster. Those runs are PySCF's, all-electron and scalar-relativistic (X2C), with density fitting and no counterpoise correction. The functionals are in x2c-TZVPPall with added diffuse functions, and the VV10 and rVV10 terms are evaluated on densities that were converged without them. Whatever the cluster leaves out, such as most of a molecule's binding by dispersion, stays the hybrid's. As a test of the cut, the change from r²SCAN+rVV10 to HSE06-D3(BJ) in the barrier differs by 0.03 eV between cluster and slab, or 2% of that value. In six other cases, ωB97M-V's values on a cluster lay a mean 0.07 eV (6%) from its values on the whole slab in our DFT code, mostly binding more, and 0.19 eV (25%) for one adsorption.", "zero_point_terms": "They are harmonic, from the vibrations of 11 atoms at and around the reacting bonds, with all the others held. Each is for r²SCAN+rVV10's own states, and needn't suit a method whose value is between others. DFT's are from central differences of 0.03 Å, which soften the turning of an X–H, so that a free H₂'s or HF's reads up to about 200i cm⁻¹. "}, "known_errors": ["This sort of step missed our check against measurements. Against 4 measured apparent activation energies, of silanes with silica's OH and of water with Al–CH₃, with zero-point terms added, r²SCAN+rVV10 was off by 0.27 eV on average (31% of their mean size), and too low in 2. On the same structures the error was 0.26 eV (30%) in HSE06-D3(BJ), 0.28 eV (33%) in rev-vdW-DF2, 0.48 eV (56%) in RPBE. Of 5 differences over 0.3 eV between those cases, r²SCAN+rVV10 had the right sign in 3, and was off by 0.45 eV (55%) on average. One reference was measured in supercritical CO₂, and one is our slope through two measured rates. No barrier of a metal precursor, or on a nitride, was checked. As a rough test of energies, one molecule's ligand exchanges in r²SCAN+rVV10 released this share of a whole cycle's measured heat, which includes the film's condensation: 72% for Al₂O₃. These checks, and any counts of repeated searches, are from calculations in our DFT code, another code. On our DFT code's structures for 81 cases, VASP's barriers and energies differed from that code's by a mean 0.016 eV in r²SCAN+rVV10 (1.4% of their mean size), by 0.009 eV or less in HSE06-D3(BJ) and RPBE (under 1%), and by 0.031 eV in rev-vdW-DF2 (3%). In the 38 quickest of 64 cases that were repeated whole, r²SCAN+rVV10's values differed by a median 0.013 eV (1%). But three of those searches ended with another path or site, and had values up to fourfold, or 1.5 eV, apart.", "In 97 random steps of this kind, searched with one potential, a second search with twice the tries found a path more than 0.1 eV lower, or one with no barrier, in 16, where barriers averaged 0.9 eV. Three slower ones hadn't ended, and neither search can find a mechanism that wasn't among its routes.", "In our DFT code, a finer k-mesh moved barriers and reaction energies by under 0.01 eV on average (under 1%), and by 0.17 eV at most.", "Energies are electronic ones, extrapolated to no smearing, with no zero-point, thermal or entropy terms and no spin–orbit coupling. They hold for this slab and coverage, and the slab's size wasn't varied for this case."], "doubts": ["Some of these results are doubtful; see the notes after them."], "reacting_bonds": {"site_and_mechanism": "at an NH₂ bonded to one Ta, with the proton brought to an NH bonded to one Si and one Ta (as the search began, since a pair that it drew together doesn't meet on the path)", "bonds_to_form": ["Al172–N160"], "bonds_to_break": ["N160–H161", "Al172–Cl173"], "pairs_that_the_search_drew_together": ["H161–Cl173", "H161–N134"]}, "outcome": "Two saddles were found on the path. The path's largest rise is from intermediate 1 to the products apart.", "values": [{"quantity": "barrier", "definition": "The energy of saddle 2 less that of intermediate 1. It's the path's largest rise from a minimum to a later saddle.", "eV": {"r²SCAN+rVV10": 1.37, "HSE06-D3(BJ)": 1.37, "rev-vdW-DF2": 1.28, "RPBE": 1.45, "ωB97M-V on a cluster": 1.54}, "agreement": "The slab's 3 methods with dispersion span 0.09 eV, or 7% of r²SCAN+rVV10's value.", "zero_point_term_to_add_eV": {"r²SCAN+rVV10": -0.14}}, {"quantity": "saddle's energy from the gas", "definition": "The energy of saddle 2 less that of the reactants apart. It's negative where the saddle lies below the gas's level.", "eV": {"r²SCAN+rVV10": -1.6, "HSE06-D3(BJ)": -1.6, "rev-vdW-DF2": -1.4, "RPBE": -0.34, "ωB97M-V on a cluster": -1.42}, "agreement": "The slab's 3 methods with dispersion agree on the sign, and span 0.20 eV, or 13% of r²SCAN+rVV10's value. RPBE, without dispersion, has the same sign as r²SCAN+rVV10.", "zero_point_term_to_add_eV": {"r²SCAN+rVV10": -0.06}}, {"quantity": "reverse barrier", "definition": "The energy of saddle 2 less that of the path's end. It's the largest such rise on the way back from the path's end. In RPBE, another of the path's saddles or minima gives a larger value, which is the one given.", "eV": {"r²SCAN+rVV10": 1.03, "HSE06-D3(BJ)": 1.05, "rev-vdW-DF2": 0.98, "RPBE": 1.06, "ωB97M-V on a cluster": 1.17}, "agreement": "The slab's 3 methods with dispersion span 0.07 eV, or 7% of r²SCAN+rVV10's value.", "zero_point_term_to_add_eV": {"r²SCAN+rVV10": -0.16}}, {"quantity": "largest rise", "definition": "Each method's own largest rise from one state to a later one, between the reactants and the products, among the states that it calculated. In r²SCAN+rVV10 it's from intermediate 1 to the products apart.", "eV": {"r²SCAN+rVV10": 2.23, "HSE06-D3(BJ)": 2.15, "rev-vdW-DF2": 2.07, "RPBE": 1.65, "ωB97M-V on a cluster": 2.17}, "agreement": "The slab's 3 methods with dispersion span 0.16 eV, or 7% of r²SCAN+rVV10's value.", "zero_point_term_to_add_eV": {"r²SCAN+rVV10": -0.18}}, {"quantity": "adsorption energy", "definition": "The energy of the adsorbed complex less that of the reactants apart. It's negative where the gas binds, before it reacts. Only places near the reacting sites were searched.", "eV": {"r²SCAN+rVV10": -2.81, "HSE06-D3(BJ)": -2.89, "rev-vdW-DF2": -2.57, "RPBE": -1.7, "ωB97M-V on a cluster": -2.85}, "agreement": "The slab's 3 methods with dispersion agree on the sign, and span 0.32 eV, or 11% of r²SCAN+rVV10's value. RPBE, without dispersion, has the same sign as r²SCAN+rVV10.", "zero_point_term_to_add_eV": {"r²SCAN+rVV10": 0.03}}, {"quantity": "reaction energy", "definition": "The energy of the products apart less that of the reactants apart. It's negative where the step releases energy. The surface after was relaxed from this path's end, and may not be in its lowest form.", "eV": {"r²SCAN+rVV10": -0.74, "HSE06-D3(BJ)": -0.83, "rev-vdW-DF2": -0.61, "RPBE": -0.15, "ωB97M-V on a cluster": -0.79}, "agreement": "The slab's 3 methods with dispersion agree on the sign, and span 0.22 eV, or 30% of r²SCAN+rVV10's value. RPBE, without dispersion, has the same sign as r²SCAN+rVV10.", "zero_point_term_to_add_eV": {"r²SCAN+rVV10": -0.1}}, {"quantity": "reaction energy to the lowest product found", "definition": "The same equation's energy, to the lowest product of a separate search over sites and conformers, which a learned potential proposed and DFT relaxed. No path to that product was calculated. This case's series take this value. Its route or site, before it relaxed: at an NH₂ bonded to one Ta, with that group's own hydrogen. In it N160 is bonded to H162, Al172 and Ta159; Al172 is bonded to N160, N169, Cl175 and Cl174.", "eV": {"r²SCAN+rVV10": -1.29, "HSE06-D3(BJ)": -1.36, "rev-vdW-DF2": -1.15, "RPBE": -0.73}, "agreement": "The slab's 3 methods with dispersion agree on the sign, and span 0.21 eV, or 16% of r²SCAN+rVV10's value. RPBE, without dispersion, has the same sign as r²SCAN+rVV10."}, {"quantity": "reaction energy before anything leaves", "definition": "The energy of the path's end less that of the reactants apart. At the path's end the acid is split, with its halide on Ta159 and its proton on N134, 4.3 Å from the halide.", "eV": {"r²SCAN+rVV10": -2.63, "HSE06-D3(BJ)": -2.65, "rev-vdW-DF2": -2.38, "RPBE": -1.32, "ωB97M-V on a cluster": -2.58}, "agreement": "The slab's 3 methods with dispersion agree on the sign, and span 0.27 eV, or 10% of r²SCAN+rVV10's value. RPBE, without dispersion, has the same sign as r²SCAN+rVV10.", "zero_point_term_to_add_eV": {"r²SCAN+rVV10": 0.1}}, {"quantity": "desorption energy of what leaves", "definition": "The energy of the products apart less that of the path's end. It includes the surface's relaxation afterwards, and no barrier to it was searched for. At the path's end the acid is split, with its halide on Ta159 and its proton on N134, 4.3 Å from the halide.", "eV": {"HSE06-D3(BJ)": 1.82, "rev-vdW-DF2": 1.77, "RPBE": 1.17, "ωB97M-V on a cluster": 1.79}, "zero_point_term_to_add_eV": {"r²SCAN+rVV10": -0.2}}], "rate_constants": {"about": "log₁₀ of rates in s⁻¹ over one saddle at one site, by harmonic transition-state theory. Each takes its method's energies, and r²SCAN+rVV10's quantum vibrations of the atoms that the zero-point terms cover, with those under 50 cm⁻¹ raised to that. The spread is that of the methods with dispersion. It isn't the whole error, since tunnelling, other paths, anharmonic motion and the other atoms' entropy are left out. None is given where a barrier is too low for the theory, or from a molecule that the method binds by under 3kT. They haven't been checked against measurements, and aren't rates of growth or etching.", "tables": [{"of": "From intermediate 1 over saddle 2. The products lie above this saddle, so the whole step can be far slower.", "rates": [{"celsius": 100, "log10_per_second": {"r²SCAN+rVV10": -4.0, "HSE06-D3(BJ)": -4.1, "rev-vdW-DF2": -2.9, "RPBE": -5.2, "ωB97M-V on a cluster": -6.4}, "spread_in_decades": 3.5}, {"celsius": 200, "log10_per_second": {"r²SCAN+rVV10": -0.4, "HSE06-D3(BJ)": -0.5, "rev-vdW-DF2": 0.4, "RPBE": -1.4, "ωB97M-V on a cluster": -2.3}, "spread_in_decades": 2.7}, {"celsius": 300, "log10_per_second": {"r²SCAN+rVV10": 1.9, "HSE06-D3(BJ)": 1.8, "rev-vdW-DF2": 2.6, "RPBE": 1.1, "ωB97M-V on a cluster": 0.3}, "spread_in_decades": 2.3}, {"celsius": 400, "log10_per_second": {"r²SCAN+rVV10": 3.5, "HSE06-D3(BJ)": 3.4, "rev-vdW-DF2": 4.1, "RPBE": 2.8, "ωB97M-V on a cluster": 2.2}, "spread_in_decades": 1.9}]}, {"of": "Backwards from the path's end over saddle 2. The molecule can desorb instead, so this doesn't rank gases by how readily they react. In RPBE another saddle or minimum gives a larger rise, so there the step is probably slower.", "rates": [{"celsius": 100, "log10_per_second": {"r²SCAN+rVV10": 1.1, "HSE06-D3(BJ)": 0.8, "rev-vdW-DF2": 1.7, "RPBE": 1.8, "ωB97M-V on a cluster": -0.8}, "spread_in_decades": 2.5}, {"celsius": 200, "log10_per_second": {"r²SCAN+rVV10": 3.7, "HSE06-D3(BJ)": 3.4, "rev-vdW-DF2": 4.2, "RPBE": 4.2, "ωB97M-V on a cluster": 2.2}, "spread_in_decades": 2.0}, {"celsius": 300, "log10_per_second": {"r²SCAN+rVV10": 5.3, "HSE06-D3(BJ)": 5.1, "rev-vdW-DF2": 5.7, "RPBE": 5.7, "ωB97M-V on a cluster": 4.1}, "spread_in_decades": 1.6}, {"celsius": 400, "log10_per_second": {"r²SCAN+rVV10": 6.5, "HSE06-D3(BJ)": 6.3, "rev-vdW-DF2": 6.9, "RPBE": 6.9, "ωB97M-V on a cluster": 5.5}, "spread_in_decades": 1.4}]}]}, "notes": ["Where two minima follow each other on the path, the saddle between them wasn't located. They can differ in conformation or in bonding.", "HSE06-D3(BJ)'s exact exchange is on VASP's coarser grid (PRECFOCK = Fast). "], "states": {"about": "All of these are r²SCAN+rVV10's, unless a key names another method. An atom's number is its place in the cell, and a bonded neighbour is any atom within about 1.3 times the sum of the covalent radii, which at a saddle can be a mere contact. Energies count from the surface before the step, with any arriving gas far away. An imaginary wavenumber is from DFT's curvature along a direction that the optimiser's model gave, so its size is roughly a lower limit. Stiff vibrations are the harmonic ones above 1300 cm⁻¹, of the atoms around the reacting bonds alone. A slab's gap and edges are those of the whole thin slab at its k-points, surface states and underside included, so they aren't the material's own. Where a molecule has no bound empty level, its LUMO is a state of its box. The dipole is the whole cell's, and is positive where its positive end is on top. Bader's charges are from VASP's smooth valence density, in basins that critic2 found, and in tests lay up to 0.23 e from those of our DFT code (about 6% of Si's, and 10% of H's). ", "in_order": [{"state": "the surface before the step", "is": "a minimum", "lengths_Å": {"N160–H161": 1.01, "H161–N134": 3.97}, "stiff_vibrations_per_cm": [1519, 3191, 3524, 3633], "bonded_neighbours_Å": {"N134": "H139 1.03, Si86 1.73, Ta159 1.95", "N160": "H161 1.01, H162 1.01, Ta159 2.00", "H161": "N160 1.01"}, "bader_charges_e": {"N134": -1.76, "N160": -1.4, "H161": 0.42}, "gap_eV": {"r²SCAN+rVV10": 3.38, "HSE06-D3(BJ)": 4.1}, "band_edges_from_the_vacuum_eV": {"r²SCAN+rVV10": {"highest_filled": -4.36, "lowest_empty": -0.98}, "HSE06-D3(BJ)": {"highest_filled": -4.96, "lowest_empty": -0.86}}, "dipole_e_Å": 0.65}, {"state": "the arriving gas", "is": "a molecule of AlCl₃", "lengths_Å": {"Al172–Cl173": 2.06}, "bonded_neighbours_Å": {"Al172": "Cl175 2.06, Cl174 2.06, Cl173 2.06", "Cl173": "Al172 2.06"}, "bader_charges_e": {"Al172": 2.36, "Cl173": -0.79}, "homo_lumo_gap_eV": {"r²SCAN+rVV10": 6.52, "HSE06-D3(BJ)": 7.16}}, {"state": "the adsorbed complex", "is": "a minimum off the path, the lowest that was found with the gas whole, which may lie at another site", "energy_eV": -2.81, "lengths_Å": {"Al172–Cl173": 2.15, "Al172–N163": 1.9, "Al172–H164": 2.37}, "stiff_vibrations_per_cm": [1546, 3020, 3460, 3583], "bonded_neighbours_Å": {"N163": "H165 1.03, H164 1.03, Al172 1.90, Ta159 2.28", "H164": "N163 1.03", "Al172": "N163 1.90, Cl174 2.12, Cl173 2.15, Cl175 2.15", "Cl173": "Al172 2.15"}, "bader_charges_e": {"N163": -1.62, "H164": 0.45, "Al172": 2.39, "Cl173": -0.81, "sum over the atoms from the gas": -0.06}, "gap_eV": {"r²SCAN+rVV10": 2.89, "HSE06-D3(BJ)": 3.82}, "dipole_e_Å": -0.35, "other_bonds_since_the_reactants": "N163–Al172 formed"}, {"state": "the path's start", "is": "a minimum", "energy_eV": -2.26, "lengths_Å": {"Al172–N160": 1.87, "N160–H161": 1.02, "Al172–Cl173": 2.23, "H161–Cl173": 3.73, "H161–N134": 3.04}, "other_bonds_since_the_reactants": "Ta159–Cl173 formed"}, {"state": "saddle 1", "is": "a saddle", "energy_eV": -2.14, "lengths_Å": {"Al172–N160": 1.88, "N160–H161": 1.02, "Al172–Cl173": 2.26, "H161–Cl173": 3.75, "H161–N134": 3.11}, "angles_deg": {"H161–N160–Al172": 116, "Cl173–Al172–N160": 101}, "stiff_vibrations_per_cm": [1578, 3056, 3378, 3496], "bonded_neighbours_Å": {"N134": "H139 1.04, Si86 1.73, Ta159 1.99", "N160": "H162 1.02, H161 1.02, Al172 1.88, Ta159 2.28", "H161": "N160 1.02", "Al172": "N160 1.88, Cl175 2.12, Cl174 2.18, Cl173 2.26", "Cl173": "Al172 2.26, Ta159 2.77"}, "bader_charges_e": {"N134": -1.76, "N160": -1.61, "H161": 0.47, "Al172": 2.4, "Cl173": -0.79}, "gap_eV": {"r²SCAN+rVV10": 3.16, "HSE06-D3(BJ)": 4.09}, "dipole_e_Å": -0.34, "other_bonds_since_the_reactants": "Ta159–Cl173 formed"}, {"state": "intermediate 1", "is": "a minimum", "energy_eV": -2.97, "lengths_Å": {"N160–H161": 1.02, "Al172–Cl173": 3.73, "H161–Cl173": 2.82, "H161–N134": 3.36}, "stiff_vibrations_per_cm": [1546, 3057, 3453, 3535], "bonded_neighbours_Å": {"N134": "H139 1.04, Si86 1.73, Ta159 1.97", "H161": "N160 1.02", "Cl173": "Ta159 2.46"}, "bader_charges_e": {"N134": -1.76, "N160": -1.58, "H161": 0.46, "Al172": 2.4, "Cl173": -0.69}, "gap_eV": {"r²SCAN+rVV10": 3.1, "HSE06-D3(BJ)": 4.02}, "dipole_e_Å": -0.58, "other_bonds_since_the_reactants": "Ta159–Cl173 and N169–Al172 formed"}, {"state": "intermediate 2", "is": "a minimum", "energy_eV": -2.77, "lengths_Å": {"Al172–N160": 1.86, "N160–H161": 1.02, "Al172–Cl173": 4.29, "H161–Cl173": 3.95, "H161–N134": 2.73}, "other_bonds_since_the_reactants": "Ta159–Cl173 and N169–Al172 formed"}, {"state": "saddle 2", "is": "a saddle", "energy_eV": -1.6, "lengths_Å": {"Al172–N160": 1.83, "N160–H161": 1.33, "Al172–Cl173": 4.17, "H161–Cl173": 3.39, "H161–N134": 1.3}, "angles_deg": {"H161–N160–Al172": 147, "Cl173–Al172–N160": 65}, "imaginary_wavenumber_per_cm": 1395, "stiff_vibrations_per_cm": [1548, 1674, 2964, 3262], "bonded_neighbours_Å": {"N134": "H139 1.05, H161 1.30, Si86 1.74, Ta159 2.11", "N160": "H162 1.03, H161 1.33, Al172 1.83, Ta159 2.11", "H161": "N134 1.30, N160 1.33, Ta159 2.08", "Al172": "N160 1.83, N169 1.91, Cl174 2.13, Cl175 2.13", "Cl173": "Ta159 2.42"}, "bader_charges_e": {"N134": -1.77, "N160": -1.69, "H161": 0.46, "Al172": 2.4, "Cl173": -0.67}, "gap_eV": {"r²SCAN+rVV10": 2.47, "HSE06-D3(BJ)": 3.38}, "dipole_e_Å": -0.06, "other_bonds_since_the_reactants": "Ta159–Cl173 and N169–Al172 formed"}, {"state": "the path's end", "is": "a minimum", "energy_eV": -2.63, "lengths_Å": {"Al172–N160": 1.83, "N160–H161": 2.58, "Al172–Cl173": 4.21, "H161–Cl173": 4.34, "H161–N134": 1.04}, "stiff_vibrations_per_cm": [1582, 3063, 3405, 3546], "bonded_neighbours_Å": {"N134": "H139 1.02, H161 1.04, Si86 1.78, Ta159 2.22", "N160": "H162 1.01, Al172 1.83, Ta159 1.96", "H161": "N134 1.04", "Al172": "N160 1.83, N169 1.91, Cl174 2.13, Cl175 2.14", "Cl173": "Ta159 2.43"}, "bader_charges_e": {"N134": -1.68, "N160": -1.64, "H161": 0.51, "Al172": 2.4, "Cl173": -0.68}, "gap_eV": {"r²SCAN+rVV10": 3.01, "HSE06-D3(BJ)": 3.93}, "dipole_e_Å": -0.2, "other_bonds_since_the_reactants": "Ta159–Cl173 and N169–Al172 formed"}, {"state": "the surface after the step", "is": "a minimum", "lengths_Å": {"Al172–N160": 1.81}, "stiff_vibrations_per_cm": [3455, 3537], "bonded_neighbours_Å": {"N134": "H139 1.02, Si86 1.74, Ta159 1.95", "N160": "H162 1.01, Al172 1.81, Ta159 1.95"}, "bader_charges_e": {"N134": -1.69, "N160": -1.68, "Al172": 2.4}, "gap_eV": {"r²SCAN+rVV10": 3.16, "HSE06-D3(BJ)": 4.1}, "band_edges_from_the_vacuum_eV": {"r²SCAN+rVV10": {"highest_filled": -4.93, "lowest_empty": -1.77}, "HSE06-D3(BJ)": {"highest_filled": -5.53, "lowest_empty": -1.42}}, "dipole_e_Å": 0.18, "other_bonds_since_the_reactants": "N169–Al172 formed"}, {"state": "the leaving gas", "is": "a molecule of HCl", "lengths_Å": {"H161–Cl173": 1.28}, "stiff_vibrations_per_cm": [2970], "bonded_neighbours_Å": {"H161": "Cl173 1.28", "Cl173": "H161 1.28"}, "bader_charges_e": {"H161": 0.29, "Cl173": -0.29}, "homo_lumo_gap_eV": {"r²SCAN+rVV10": 7.8, "HSE06-D3(BJ)": 8.31}}]}, "structures": {"about": "Positions in Å of the reacting groups and the atoms that hold them, with the vacuum along +z. The slab is periodic in its plane, so two bonded atoms may be printed a cell apart. The minima and saddles are r²SCAN+rVV10's.", "the path's start": "Si86 1.52 9.82 13.07; N134 1.96 8.92 14.47; H139 1.80 7.94 14.15; Ta159 2.34 8.45 16.40; N160 0.05 8.39 16.81; H161 -0.54 8.16 16.01; H162 -0.10 7.67 17.51; N169 2.49 8.74 18.38; Al172 -0.28 10.08 17.54; Cl173 1.59 11.10 16.87; Cl174 -1.93 11.10 16.62; Cl175 -0.44 10.11 19.64", "saddle 1": "Si86 1.53 9.83 13.05; N134 2.00 8.90 14.43; H139 1.88 7.92 14.09; Ta159 2.33 8.45 16.34; N160 0.10 8.32 16.80; H161 -0.57 8.20 16.04; H162 -0.03 7.53 17.43; N169 2.24 8.87 18.36; Al172 0.01 9.95 17.74; Cl173 1.67 11.11 16.76; Cl174 -1.69 10.98 16.84; Cl175 -0.32 10.07 19.83", "saddle 2": "Si86 1.53 9.84 13.01; N134 1.90 8.87 14.41; H139 2.04 7.90 14.03; Ta159 2.30 8.77 16.48; N160 0.45 7.80 16.11; H161 0.83 8.50 15.04; H162 0.33 6.93 15.58; N169 1.27 8.79 18.45; Al172 -0.25 7.83 17.81; Cl173 2.04 11.16 16.76; Cl174 -2.06 8.92 18.07; Cl175 -0.27 5.87 18.65", "the path's end": "Si86 1.55 9.84 12.98; N134 2.16 8.88 14.35; H139 3.17 8.92 14.21; Ta159 1.99 8.80 16.56; N160 0.23 8.10 16.03; H161 1.91 7.91 14.08; H162 -0.10 7.71 15.16; N169 0.89 8.76 18.50; Al172 -0.57 7.85 17.66; Cl173 1.87 11.20 16.90; Cl174 -2.45 8.81 17.96; Cl175 -0.59 5.79 18.23"}, "notes_on_the_results": {"doubts": ["The path's start lies 0.55 eV above the adsorbed complex. No path up to it was converged, so a higher saddle may lie there. Or a much easier way may start from that complex.", "Another proposed path, which might be lower, came to nothing in DFT. The path has a hump, beyond which no minimum was found.", "This path's product lies 0.5 eV above the lowest that was found in r²SCAN+rVV10, so the rise to it is this path's alone, and the step's may be far lower.", "The barrier counts from a well 0.16 eV below the whole adsorbed gas, in which a ligand has passed to the surface (Ta159–Cl173 formed). It isn't that of a direct exchange."]}, "run_times": ["search for the lowest product with the learned potential PET-MAD and D3(BJ), 6 runs (165 to 175 atoms): 679 to 1,334 s each on 16 vCPUs (AMD EPYC, Intel Xeon).", "first guesses at the step's saddles with the learned potential PET-MAD and D3(BJ), 6 runs (165 to 175 atoms): 619 to 1,138 s each on 16 vCPUs (AMD EPYC, Intel Xeon).", "relaxations with a learned potential, and not DFT, 7 runs (163 to 175 atoms): 26 to 55 s each on one shared H100.", "checks of the proposed structures with the learned potential PET-MAD and D3(BJ), 7 runs (165 to 175 atoms): 49 to 460 s each on 8 vCPUs (AMD EPYC, Intel Xeon).", "search for the step's paths with the learned potential PET-MAD and D3(BJ) (175 atoms): 10,092 s on 16 vCPUs (AMD EPYC).", "searches for saddles and their ends with a learned potential, and not DFT, 3 runs (175 atoms): 53 to 813 s each on one shared H100.", "single points of a molecule or a capped cluster in HSE06-D3(BJ), ωB97M-V, r²SCAN+rVV10, in a triple-zeta basis, in PySCF, 3 runs (2 to 19 atoms): 7 to 154 s each on 8 vCPUs (AMD EPYC, Intel Xeon).", "single points of a molecule or a capped cluster in HSE06-D3(BJ), ωB97M-V, r²SCAN+rVV10, in a triple-zeta basis, in PySCF, 6 runs (21 to 23 atoms): 169 to 394 s each on 16 vCPUs (AMD EPYC, Intel Xeon)."]}